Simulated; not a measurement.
{"formula": "Cr4GaAl", "space_group": "P4/mmm", "property": "optical response and colour of a metal", "method": {"name": "r²SCAN", "program": "dft", "known_error": "In our tests on 21 metals, its reflectance near 633 nm missed the measured one by 4 percentage points in the median, but by 19 to 28 in copper, TiN and AuAl₂, and in an earlier test by 38 in VN."}, "notes": ["The spectrum is that of independent particles, without local fields or spin–orbit coupling. The free electrons' damping isn't calculated, but taken as 0.1 eV. The transitions between bands are smeared by 0.1 eV, and their lifetimes, which would smooth peaks and dips, are left out.", "A reflectance is a flat surface's at normal incidence, and the colour is that of its mirror reflection in daylight. They and ε are means over polarisations. The film is free-standing and has that mean ε, and the sunlight is AM1.5G. The sphere is far smaller than the wavelength, and a value for a range is a mean over photon energy. The dip is the lowest clear local minimum from 390 to 750 nm, and its place is only rough.", "These are the figures of the magnetic order that is given, and can change much with that order. The plasma energy and colour can be far off if the moments are false.", "The remaining notes are on the crystal's structure and ground state.", "r²SCAN puts the magnetic metals Cr, Fe and Co too low in energy beside many of their compounds, so one that has been made can seem unstable, most of all where that element is among its competing phases.", "r²SCAN can give a metal moments that are too large, or that the real one lacks, and can choose the wrong order."], "caution": "Some of these results are doubtful; see the notes after them.", "values": {"unscreened_plasma_energy_of_free_electrons_eV": null, "polarisation_of_plasmon_and_onset": "none, as they are those of the mean ε", "lowest_plasmon_eV": null, "interband_onset_eV": null, "reflectance_percent": {"450 nm": 52, "550 nm": 52, "633 nm": 49, "650 nm": 49}, "permittivity_at_633_nm": {"ε1": 12, "ε2": 20}, "dip_in_reflectance": {"wavelength_nm": 630, "reflectance_percent": 49}, "interband_ε2": {"0.5 eV": 18, "0.75 eV": 19, "1 eV": 21, "1.25 eV": 27, "1.5 eV": 27, "2 eV": 21, "3 eV": 18, "5 eV": 9.7}, "colour_CIELAB": {"L*": 77, "a*": -3, "b*": -1, "C*": 3}, "sunlight_absorbed_by_an_opaque_piece_percent": 48, "daylight_through_a_10_nm_film_percent": 18, "width_of_hyperbolic_range_eV": 0.0, "absorption_of_a_small_sphere_in_water_um2_per_um3": {"400 to 700 nm": 9.8, "700 to 1350 nm": 3.2}, "mean_interband_ε2_from_800_to_2500_nm": 23}, "structure": {"cell": {"a": 3.02, "c": 8.821}, "sites": [["Cr", "2g", 0, 0, 0.3258], ["Cr", "2h", 0.5, 0.5, 0.1733], ["Ga", "1a", 0, 0, 0], ["Al", "1d", 0.5, 0.5, 0.5]], "relaxed_in": "r²SCAN", "starting_structure": "a calculated one from the Open Quantum Materials Database"}, "ground_state": {"method": "r²SCAN", "program": "dft", "energy_above_hull_meV_per_atom": 17, "magnetic_order": "ferrimagnetic"}, "notes_on_the_results": {"notes": ["In this method it is a semimetal, whose few free carriers depend on how the Fermi level is smeared. Their plasma energy comes out about 1.4 eV (1.6 across c and 0.8 along c), which is too rough to count as a value, and the plasmon gets none either.", "Up to 8 eV, the mean ε₂ of the transitions between bands has local peaks of 28 at 1.5 eV, 26 at 2.4 eV and 8.4 at 7.2 eV. It is already over 1 at 0.3 eV, the lowest energy that is looked at, so no onset is given.", "At 633 nm, depending on the polarisation, it reflects 47% across c and 53% along c, a contrast of 5 points by the unrounded values.", "The absorption of a small sphere of it in water has no strong, clear peak between 0.5 and 5 eV, but rises to 54 μm² per μm³ by 5 eV. The sphere's plasmon needs ε₁ near −3.5 and a small ε₂.", "From 6.73 eV to 7.07 eV, ε₁ is negative for one polarisation and positive for another, and that is the widest of several such stretches. But to count as hyperbolic it has to be larger in size than ε₂ in both, and no such range is 0.05 eV wide. Within that stretch it comes nearest at 6.88 eV, where ε is −1.4 + 8.1i across c and 0.32 + 6.4i along c."]}, "run_times": {"this_property": ["r²SCAN single point with independent-particle optics (6 atoms, 1,024 k-points, 84 bands, k·p interpolation between the k-points, spin-polarised): 1.9 min on 4 vCPUs (AMD EPYC)."]}}